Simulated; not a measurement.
{"formula": "Li2LaYTe4", "space_group": "P2/m", "property": "refractive index and optical absorption", "method": {"name": "r²SCAN+rVV10 by independent particles, moved to HSE06's gap, without excitons, local fields, phonons or spin–orbit coupling", "program": "dft", "known_error": "In our tests on 54 crystals with direct gaps over 1.2 eV, it missed the refractive index measured below the gap by 3% on average, while Abbe numbers were about a quarter too high, and absorption near the edge was often only half the measured."}, "notes": ["If p, d or f levels of Te form a band edge, spin–orbit coupling mixes them, which can brighten a weak or forbidden transition, though not one that parity forbids. r²SCAN+rVV10 misplaces the f levels of La, so the transitions from or to them are unreliable.", "The onsets share the error of HSE06's gap. In our tests on 150 semiconductors to which it gave 1 to 4 eV, HSE06 missed the measured gap by 0.3 eV on average, and was up to about 1 eV too narrow in ionic ones.", "The remaining notes are on the crystal's structure and ground state.", "The gap in r²SCAN+rVV10 is typically 20 to 30% too narrow, by our tests.", "With spin–orbit coupling a gap in r²SCAN+rVV10 is usually too narrow, so it needn't be nearer the real one than the gap without."], "caution": "Some of these results are doubtful; see the notes after them.", "structure": {"cell": {"a": 7.487, "b": 4.429, "c": 7.682, "beta": 109.94}, "sites": [["Li", "1a", 0, 0, 0], ["Li", "1f", 0, 0.5, 0.5], ["La", "1e", 0.5, 0.5, 0], ["Y", "1g", 0.5, 0, 0.5], ["Te", "2m", 0.2377, 0, 0.7354], ["Te", "2n", 0.2431, 0.5, 0.2578]], "relaxed_in": "r²SCAN+rVV10", "starting_structure": "a calculated one from the Alexandria database"}, "values": {"refractive_index_at_long_wavelengths": 2.75, "electronic_permittivity": 7.58, "refractive_index_at_589_nm": 3.17, "refractive_index_at_589_nm_by_polarisation": {"perpendicular to the bc plane": 3.06, "along b": 3.22, "along c": 3.24}, "birefringence_at_long_wavelengths": 0.101, "birefringence_at_589_nm": 0.183, "abbe_number": null, "onset_of_direct_absorption_at_1_per_μm_eV": 2.56, "onset_above_band_gap_eV": 1.01, "onset_of_direct_absorption_at_10_per_μm_eV": 2.68, "direct_absorption_at_589_nm_per_μm": 0.064, "efficiency_of_an_ideal_solar_cell_0.5_μm_thick_by_direct_absorption_percent": 7.5}, "ground_state": {"method": "r²SCAN+rVV10", "program": "dft", "energy_above_hull_meV_per_atom": 23, "magnetic_order": "none"}, "notes_on_the_results": {"notes": ["Every transition is moved up by 0.26 eV, which makes the least direct gap 1.56 eV, as in HSE06. That is also its band gap.", "The transition across r²SCAN+rVV10's least direct gap, at Γ, is forbidden or nearly so: its Kane energy 2|p|²/m is under 0.01 eV. The first transition at that point whose mean Kane energy is 1 eV or more lies 1.13 eV higher.", "Direct absorption that is under 1 per μm, but can still matter in a thick piece, begins at the least direct gap of 1.56 eV.", "The polarisations' onsets lie close together: their spread, from where one reaches 1 per μm to where all do, is 0.04 eV.", "Up to 9 eV, the mean ε₂, smoothed by 0.1 eV, has peaks of 13 at 3.0 eV and 12 at 5.4 eV.", "Light of 589 nm lies above the direct gap, so the index there is the real part of a complex one, which we haven't tested and which can change fast with the wavelength. The mean index rises by 0.7072 from 656 to 486 nm, for an Abbe number of 3.1, which doesn't count, since the crystal absorbs at or near those wavelengths.", "Sunlight (AM1.5G) offers 27.1 mA/cm² above the band gap of 1.56 eV, of which a film 500 nm thick on a mirror, with no reflection at its front, absorbs 6.7. With only the radiative loss of a perfect absorber with that gap, a film's efficiency would be 7.5%.", "Spin–orbit coupling, which is left out, narrows the least direct gap by 0.25 eV, and may move the onsets by as much. The absorption at 589 nm could then be much stronger."]}, "run_times": {"this_property": ["HSE06 single point with band energies (8 atoms, 54 k-points, bands at 5 k-points): 24 s on 16 vCPUs (Intel Xeon).", "r²SCAN+rVV10 single point with independent-particle optics (8 atoms, 80 k-points, 106 bands, k·p interpolation between the k-points): 89 s on 4 vCPUs (Intel Xeon).", "r²SCAN+rVV10 single point with independent-particle optics (8 atoms, 80 k-points, 1 k-point for the optics, 31 empty bands): 50 s on 4 vCPUs (Intel Xeon).", "Together these used 16 vCPU-minutes."]}}